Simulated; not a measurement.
{"formula": "Ca2Ga2Se2S3", "space_group": "P-3m1", "property": "large polarons", "method": {"name": "r²SCAN+rVV10, by Fröhlich's model and Feynman's solution of it, from the band masses, the Born charges and the vibrations at Γ, with the response to a field in r²SCAN", "program": "dft", "known_error": "In our tests on six simple semiconductors and halides, the electrons' coupling lay within 20% of the value that follows from measurements in five (listed by Devreese, arXiv:cond-mat/0004497) and was half of it in CuCl (whose measured phonon we took from memory), and holes, edges of d or f bands and compounds of Pb, Bi or Po weren't tested."}, "notes": ["Spin–orbit coupling is left out. Where an edge is made of the levels of Se, other than s levels, it can change that carrier's mass severalfold, and the other values change with the mass.", "Masses are in electron masses, at the polar phonons' energy from each band edge, and α is the Fröhlich coupling. The model leaves out short-range forces, which can trap a carrier whatever its α.", "The remaining notes are on the crystal's structure and ground state.", "The gap in r²SCAN+rVV10 is typically 20 to 30% too narrow, by our tests."], "caution": "Some of these results are doubtful; see the notes after them.", "values": {"electron_frohlich_coupling": 0.698, "electron_polaron_binding_meV": 24, "electron_polaron_mass_m_e": 0.21, "hole_frohlich_coupling": 1.88, "hole_polaron_binding_meV": 67, "hole_polaron_mass_m_e": 2.3, "mean_longitudinal_polar_phonon_meV": 34}, "structure": {"cell": {"a": 3.933, "c": 16.138}, "sites": [["Ca", "2d", "1/3", "2/3", 0.1033], ["Ga", "2d", "1/3", "2/3", 0.6662], ["Se", "2d", "1/3", "2/3", 0.3991], ["S", "1a", 0, 0, 0], ["S", "2d", "1/3", "2/3", 0.8012]], "relaxed_in": "r²SCAN+rVV10", "starting_structure": "a calculated one, made by putting other elements into a structure from the Materials Project or the Crystallography Open Database and relaxing it with the learned potential PET-OMat"}, "ground_state": {"method": "r²SCAN+rVV10", "program": "dft", "energy_above_hull_meV_per_atom": 35, "magnetic_order": "none"}, "notes_on_the_results": {"notes": ["ε∞ is 5.47 and ε₀ is 9.76, and 1/ε∞ − 1/ε₀, as a mean over directions, is 0.0788. The longitudinal polar modes that screen most lie between 25 and 56 meV.", "Electrons, at Γ: the conductivity mass is 0.18, and α uses ⟨√m⟩² = 0.19. Summed over the polar modes, α is 0.70, and with a mean phonon of 34 meV the length √(ħ/2mω) is 24.1 Å. The polaron is bound by 24.0 meV, and its mass is 0.21. With the band's anisotropy, the coupling adds to the polaron's mass, to first order, as α = 0.79 would in a round band. By direction and band, the masses run from about 0.14 to 0.49 or more, so one mass stands for them only roughly.", "Holes, at Γ: the conductivity mass is 1.4, and α uses ⟨√m⟩² = 1.5, over 2 bands. Summed over the polar modes, α is 1.88, and with a mean phonon of 35 meV the length √(ħ/2mω) is 8.6 Å. The polaron is bound by 67.0 meV, and its mass is 2.3. With the band's anisotropy, the coupling adds to the polaron's mass, to first order, as α = 2.57 would in a round band. The bands' mixing, which is left out, would make the polaron heavier. By direction and band, the masses run from about 0.28 to 20 or more, so one mass stands for them only roughly.", "Each band within 0.12 eV of an edge is calculated out to 0.4 Å⁻¹ from it, and interpolated smoothly between the calculated directions. The conductivity mass is from the carriers' mean squared speed in those bands, by Boltzmann's weights. Their kT is set to two fifths of the phonons' energy, so that a parabolic band's current would be carried at that energy.", "For the coupling and the range of masses, a band is taken as a parabola in each direction, which understates α and the polaron's mass where it flattens further out. Where it doesn't reach the phonons' energy, the parabola is fitted where it comes nearest to that, and is rough. In the coupling, a split-off band counts by its Boltzmann factor at 300 K, or is left out if it's over 0.04 eV away and flat in some direction. A polaron's mass is the conductivity mass times the factor that Feynman's whole solution gives for the ellipsoid that best fits its band.", "With so narrow a calculated gap, ε∞ and a light band's mass can be far off, and the polarons' values with them."]}, "run_times": {"this_property": ["r²SCAN+rVV10 finite-difference Γ-point phonons with their ground state (9 atoms, 144 k-points): 47 s on 16 vCPUs (Intel Xeon).", "r²SCAN DFPT permittivity and Born charges with their ground state (9 atoms, 144 k-points, further k-points of its own for the field's response): 27 s on 16 vCPUs (AMD EPYC).", "r²SCAN+rVV10 single point with band energies (9 atoms, 72 k-points, bands at 56 k-points): 18 s on 4 vCPUs (Intel Xeon).", "r²SCAN+rVV10 single point with band energies (9 atoms, 72 k-points, bands at 169 k-points): 31 s on 4 vCPUs (Intel Xeon).", "Together these used 23 vCPU-minutes."]}}